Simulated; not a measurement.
{"material": "amorphous Zr₉₁Ti₉ oxide", "family": "amorphous high-κ oxides", "design": {"base": "Zr", "second": "Ti", "second_percent": 9, "third": null, "third_percent": 0, "fourth": null, "fourth_percent": 0, "nitrogen": 0}, "nominal_atomic_percent": {"O": 66.67, "Ti": 3.0, "Zr": 30.33}, "method": "One cell of this glass, which learned potentials quenched from the melt and DFT then relaxed. One cell's values scatter about the glass's. Springs kept the hot anions from pairing. So fast a quench leaves more disorder than a real glass has, and the composition may really crystallise or unmix. VASP then calculated the cells in r²SCAN+rVV10 at one k-point, without spin. A cell counts as relaxed if no force is over 0.15 eV/Å. A learned potential proposes how the ions follow a strain or a field, and directions in which it slides are pinned. That can leave one cell's modulus a fifth too high. The moduli are Voigt's averages, an upper bound. Neighbours are counted within 1.32 times the cation's usual distance to its three nearest anions, and their means are over the cations. The mean bond length averages each kind of bond's median. The formation energy is from the elements' crystals and molecules, whose runs had their own cutoff and k-meshes, with no correction. The electrons' responses are plain r²SCAN's. The spectrum is of independent electrons on a finer mesh, with the empty bands raised by HSE06's shift. Tauc's line is fitted where α is 30,000 to 200,000 per cm, and no gap is given where it ends well below the cells' lowest transitions. The index is at 633 nm, from ε∞ in a finite field, with that spectrum's dispersion.", "check_against_measurements": {"summary": "Against measurements on dense films and bulk glasses of oxides and oxynitrides, this method's mean error, and its root-mean-square error in a change, were: density 1% low and 5% (45 cases); Young's modulus 18% low and 21% (29 cases); index 1% high and 3% (34 cases); dielectric constant κ 3% low and 37% (76 cases); Tauc gap 13% low and 23% (31 cases, and 1 with no value). Over amorphous materials of all sorts, they were 1% high and 2% for 50 bond lengths, and 1% high and 13% for 53 coordination numbers. No formation energy or thermal conductivity was compared.", "properties": {"density": {"bar": "met", "least_change_taken_as_resolved": "12%"}, "Young's modulus": {"bar": "missed, with an error in a change of 21% (23% among films), against a bar of 11% and 64% for predicting no change", "least_change_taken_as_resolved": "26%"}, "refractive index": {"bar": "missed, with an error in a change of 4.1% among films, against a bar of 3.5% and 19% for predicting no change", "least_change_taken_as_resolved": "7%"}, "dielectric constant κ": {"bar": "missed, with an error in a change of 37% (45% among films), against a bar of 15% and 90% for predicting no change", "least_change_taken_as_resolved": "57%"}, "Tauc gap": {"bar": "missed, with an error in a change of 23%, against a bar of 9% and 39% for predicting no change", "least_change_taken_as_resolved": "26%"}, "mean bond length": {"bar": "missed, with an error in a change of 2.7% among films, against a bar of 2% and 22% for predicting no change", "least_change_taken_as_resolved": "4%"}, "mean coordination number": {"bar": "missed, with an error in a change of 13% (15% among films), against a bar of 10% and 69% for predicting no change", "least_change_taken_as_resolved": "17%"}}}, "known_limit": "In the comparison with measurements, five of nine films with much La or Zr had a calculated κ of 1.6 to 1.8 times the measured one, though two of LaLuO₃ had a third too little. So a rise in κ that comes from adding either may not be real.", "atoms_in_the_cell": {"O": 66, "Ti": 3, "Zr": 30}, "density_g_per_cm3": 5.402, "youngs_modulus_gpa": 139.676, "mean_coordination": 6.455, "mean_bond_length_angstrom": 2.11, "formation_energy_ev_per_atom": -3.619, "bulk_modulus_gpa": 122.503, "shear_modulus_gpa": 53.313, "failures": [], "structure_from_the_learned_potential": {"cubic_cell_side_angstrom": 10.667, "positions_angstrom": {"O": [[4.099, 6.01, 10.095], [6.4, 4.917, 4.091], [6.813, 2.234, 3.984], [2.435, 6.58, 1.765], [7.665, 8.366, 8.581], [1.839, 0.535, 0.773], [1.55, 4.4, 4.102], [7.386, 0.263, 9.65], [3.472, 4.518, 7.545], [7.154, 8.339, 4.54], [10.582, 8.494, 8.221], [6.094, 4.244, 7.497], [6.649, 5.751, 9.495], [4.833, 8.207, 0.462], [1.622, 3.068, 6.339], [7.879, 2.11, 6.582], [3.419, 6.99, 6.805], [10.214, 9.722, 10.324], [9.786, 8.738, 2.51], [8.65, 0.161, 1.508], [8.924, 3.83, 3.404], [3.586, 10.443, 2.978], [4.335, 9.538, 5.389], [2.938, 1.18, 5.147], [6.215, 10.341, 2.87], [10.343, 1.893, 1.67], [9.245, 6.845, 5.864], [10.655, 1.516, 9.649], [10.002, 6.016, 3.32], [7.339, 5.165, 1.424], [2.392, 1.208, 8.24], [0.948, 0.241, 3.571], [10.635, 0.833, 7.273], [4.811, 2.055, 2.573], [9.556, 3.844, 10.563], [10.047, 3.847, 7.887], [4.239, 3.721, 5.277], [5.051, 7.957, 8.572], [10.099, 2.108, 4.764], [3.719, 6.096, 4.124], [4.735, 4.784, 1.741], [1.571, 6.723, 9.517], [4.832, 2.211, 8.573], [7.636, 2.558, 1.409], [3.367, 2.306, 0.079], [6.201, 7.331, 2.52], [6.184, 6.813, 6.385], [9.32, 6.122, 8.847], [7.648, 2.687, 9.135], [1.308, 8.057, 4.331], [7.4, 10.28, 6.758], [7.534, 8.318, 0.498], [1.451, 8.758, 1.247], [5.033, 10.424, 8.325], [1.854, 9.424, 6.587], [2.313, 2.576, 2.428], [4.679, 0.139, 0.262], [9.627, 9.245, 5.918], [5.409, 1.605, 6.122], [8.215, 4.581, 6.194], [10.045, 6.557, 0.672], [8.52, 0.04, 4.061], [1.499, 3.575, 9.264], [1.107, 4.496, 1.123], [0.813, 5.83, 6.188], [2.668, 9.371, 9.204]], "Ti": [[3.633, 1.004, 1.555], [3.828, 0.992, 9.451], [0.607, 2.576, 7.916]], "Zr": [[0.819, 10.249, 8.752], [6.092, 9.247, 9.856], [1.285, 2.546, 0.42], [8.692, 1.637, 10.556], [2.793, 4.747, 2.462], [5.657, 6.791, 4.36], [6.625, 1.208, 7.924], [2.754, 5.272, 5.771], [0.598, 7.356, 2.48], [3.646, 2.518, 6.838], [7.777, 8.225, 6.458], [6.249, 3.624, 2.449], [4.912, 5.881, 8.198], [0.332, 5.224, 9.672], [7.651, 9.041, 2.643], [2.38, 9.813, 4.528], [6.516, 3.525, 5.641], [8.719, 1.73, 3.059], [5.782, 6.351, 0.652], [5.179, 0.663, 4.161], [9.264, 4.815, 1.661], [1.406, 2.241, 4.28], [0.361, 7.866, 6.312], [9.174, 7.958, 9.848], [8.01, 4.522, 8.352], [9.096, 0.537, 5.925], [3.795, 8.95, 7.325], [0.112, 10.35, 1.624], [9.831, 5.028, 5.113], [2.847, 7.729, 10.66]]}}, "structure_relaxed_by_dft": {"cubic_cell_side_angstrom": 10.656, "positions_angstrom": {"O": [[4.11, 5.993, 10.102], [6.357, 4.948, 4.12], [6.785, 2.226, 3.989], [2.422, 6.555, 1.743], [7.652, 8.363, 8.582], [1.825, 0.544, 0.762], [1.542, 4.381, 4.107], [7.368, 0.245, 9.646], [3.48, 4.494, 7.548], [7.154, 8.326, 4.551], [10.575, 8.504, 8.223], [6.091, 4.209, 7.508], [6.657, 5.742, 9.488], [4.824, 8.201, 0.479], [1.633, 3.068, 6.336], [7.88, 2.099, 6.552], [3.426, 6.967, 6.779], [10.184, 9.747, 10.315], [9.768, 8.717, 2.515], [8.646, 0.159, 1.52], [8.787, 3.833, 3.387], [3.573, 10.461, 2.963], [4.343, 9.477, 5.344], [2.939, 1.165, 5.155], [6.216, 10.341, 2.879], [10.305, 1.929, 1.647], [9.259, 6.829, 5.83], [10.645, 1.541, 9.622], [10.028, 5.952, 3.31], [7.358, 5.175, 1.435], [2.393, 1.212, 8.231], [0.936, 0.242, 3.576], [10.639, 0.842, 7.258], [4.815, 2.077, 2.56], [9.47, 3.883, 10.472], [10.045, 3.866, 7.825], [4.232, 3.697, 5.265], [5.024, 7.928, 8.588], [10.082, 2.15, 4.732], [3.689, 6.061, 4.107], [4.744, 4.779, 1.75], [1.582, 6.726, 9.487], [4.837, 2.184, 8.579], [7.599, 2.533, 1.381], [3.357, 2.307, 0.062], [6.179, 7.328, 2.534], [6.175, 6.814, 6.409], [9.326, 6.149, 8.799], [7.641, 2.652, 9.096], [1.308, 8.04, 4.322], [7.422, 10.255, 6.759], [7.519, 8.302, 0.507], [1.442, 8.748, 1.242], [5.027, 10.394, 8.296], [1.871, 9.417, 6.576], [2.316, 2.584, 2.419], [4.681, 0.146, 0.266], [9.638, 9.228, 5.917], [5.404, 1.584, 6.125], [8.2, 4.586, 6.201], [10.032, 6.555, 0.659], [8.526, 0.033, 4.061], [1.487, 3.586, 9.249], [1.038, 4.488, 1.129], [0.815, 5.815, 6.208], [2.672, 9.377, 9.203]], "Ti": [[3.648, 1.04, 1.554], [3.822, 0.976, 9.447], [0.602, 2.589, 7.902]], "Zr": [[0.826, 10.259, 8.75], [6.086, 9.226, 9.846], [1.283, 2.553, 0.413], [8.667, 1.626, 10.532], [2.808, 4.749, 2.48], [5.62, 6.829, 4.385], [6.625, 1.191, 7.898], [2.747, 5.24, 5.776], [0.587, 7.342, 2.473], [3.651, 2.499, 6.845], [7.788, 8.198, 6.465], [6.288, 3.657, 2.468], [4.914, 5.856, 8.209], [0.328, 5.243, 9.647], [7.641, 9.03, 2.647], [2.38, 9.796, 4.52], [6.516, 3.538, 5.642], [8.683, 1.722, 3.047], [5.794, 6.339, 0.669], [5.166, 0.678, 4.161], [9.296, 4.78, 1.654], [1.41, 2.237, 4.28], [0.38, 7.85, 6.322], [9.169, 7.962, 9.843], [8.015, 4.513, 8.371], [9.102, 0.537, 5.913], [3.81, 8.924, 7.304], [0.113, 10.341, 1.625], [9.83, 5.0, 5.125], [2.853, 7.731, 10.649]]}}, "run_times": ["melt and quench on the learned potential PET-MAD-S 1.6 (with VASP's single points, to correct its pressure), 6 runs (99 atoms): 4,613 to 10,746 s each on 4 vCPUs (AMD EPYC, Intel Xeon).", "r²SCAN+rVV10 relaxation in VASP, 6 runs (99 atoms): 344 to 1,028 s each on 16 vCPUs (AMD EPYC, Intel Xeon).", "r²SCAN response to a field in VASP, 4 runs (99 atoms): 1,100 to 2,241 s each on 16 vCPUs (AMD EPYC, Intel Xeon).", "r²SCAN+rVV10 force constants in VASP, 4 runs (99 atoms): 527 to 772 s each on 16 vCPUs (AMD EPYC, Intel Xeon).", "r²SCAN+rVV10 elastic constants in VASP, 6 runs (99 atoms): 901 to 1,405 s each on 16 vCPUs (AMD EPYC, Intel Xeon).", "HSE06 levels in VASP, 4 runs (99 atoms): 194 to 320 s each on 16 vCPUs (AMD EPYC, Intel Xeon).", "r²SCAN optical spectrum in VASP, 4 runs (99 atoms): 689 to 782 s each on 16 vCPUs (AMD EPYC, Intel Xeon)."]}